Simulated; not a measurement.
{"layers_of": "MoCp", "formula": "MoC5H5", "series": "Only the coverage changes.", "abbreviations": {"Cp": "cyclopentadienyl, C5H5"}, "face": "tetragonal MoSi₂(112)", "about": "Part of a network of reactions for the thermal atomic layer deposition of MoSi2 on itself. The slab was cut from the crystal at rev-vdW-DF2's lattice (a = 3.215, c = 7.867 Å), and is 8.3 Å thick, with its lowest 57% of atoms held and Si outermost. In rev-vdW-DF2 it had the lowest surface energy of 19 endings of 9 low-index faces that aren't polar, each in its smallest cell, at chemical potentials midway between those of the film's equilibria with its two neighbouring solids. In rev-vdW-DF2's tests of this slab with Cl, CO and an adatom, a finer k-mesh than the energies' moved an energy of adsorption by up to 0.02 eV (1.8%), a wider cell (where the site was the same) by 0.03 eV (2.3%), and more held layers by 0.09 eV (7.4%), where the percentages are of those energies' mean size. Its outer atoms shift off their symmetric places, in patterns that lie within 0.02 eV a cell of one another. The film is taken to be this form of the crystal, though it may grow in another, or be amorphous.", "method": "Plane-wave PAW DFT in our DFT code. rev-vdW-DF2 made the structures and vibrations, from starts that learned potentials proposed, and r²SCAN+rVV10, optB88-vdW and RPBE are single points on those structures. optB88-vdW is close kin to rev-vdW-DF2, so their agreement shows little. RPBE has no dispersion, so it binds large fragments too weakly, to the slab and to each other. A star marks what is adsorbed. Energies are electronic, with no zero-point energy unless they say so. PET-MAD ran with D3 dispersion. The slab is Mo24Si60, with its lowest 48 atoms held, in a cell of 1.24 nm² by 27.5 Å, with a dipole correction. Its k-mesh is 2×2 shifted for structures and 3×3 for energies, which are extrapolated from a Gaussian smearing of 0.2 eV. Each energy had a search for lower electronic states. rev-vdW-DF2's also tested for a magnet, and the other methods have spin only where it found one. Each layer is the lowest that was found with every copy whole and touching the slab, and with no atom of the slab over about 1.8 Å from its site. It has to repeat with the cell, so an order that doesn't fit is missed. Copies may not come within bonding distance, of about 1.25 single bonds, except by metal, Si or B atoms, or as bare P. Nothing here tests a layer against breaking up, or against a compound of the film. The cell holds only a few copies, and some counts can't pack evenly in it. So where the binding jumps, and by how much, depends on the cell as well as on the ligand. ", "known_errors": ["Against 9 binding energies of H, O and small molecules on Ru, Rh and Ir, derived from measurements, the mean absolute error was 0.33 eV (29% of the mean size) in rev-vdW-DF2, 0.49 (43%) in r²SCAN+rVV10, 0.33 (29%) in optB88-vdW and 0.29 (25%) in RPBE. In rev-vdW-DF2, all of them were too strong. RPBE's error is mostly that of NH₃ and two alkanes, which it binds too weakly or not at all. In rev-vdW-DF2, 7 differences between them of over 0.2 eV (0.61 on average) were 25% off, and 100% had the right sign. So rev-vdW-DF2 missed our pass mark (0.2 eV and 25%, with differences under 50% off and 85% right in sign). Trends between faces are barely tested. No measured case had a halogen, a precursor or a large ligand, or was on Mo or a compound.", "Against the 7 densest layers seen in vacuum on Ru and Rh, the mean absolute error was 0.10 of a layer (17% of the mean size) in rev-vdW-DF2, 0.14 (23%) in r²SCAN+rVV10, 0.10 (17%) in optB88-vdW and 0.08 (14%) in RPBE. Ours end where one more molecule binds by under 30 kT, partly at assumed temperatures, and Cl's and Br's were 56% and 31% too dense in rev-vdW-DF2, though slow sticking may limit the measured ones. Against 2 measured falls of binding with coverage on Ru, the mean absolute error was 0.18 eV (41% of the mean size) in rev-vdW-DF2, 0.15 (34%) in r²SCAN+rVV10, 0.18 (40%) in optB88-vdW and 0.07 (16%) in RPBE. So rev-vdW-DF2 met our pass mark (20% in the layers, and 0.2 eV and 50% in the falls). No measured case was of a large ligand, or on Mo or a compound.", "For 42 random fragments and faces, a search twice as long from another seed differed by 0.010 eV a copy on average over 216 counts (4% of their mean change with coverage), and 0.24 at worst, where no atom of the slab had moved by over 0.8 Å. Where one had, it was 0.037 eV a copy on average over 69 counts (11% of their mean change with coverage), and 0.23 at worst.", "In 54 random cases with no spin in the narrower cells, VASP's r²SCAN+rVV10 gave the changes in a copy's mean energy with coverage within 0.011 eV of this program's on average (2.4% of their mean size), and 0.05 eV at worst."], "search": "At each count the learned potential PET-MAD began 64 to 96 relaxations, of ordered and random arrangements and of changes to the lowest. Another learned potential also ranked the lowest, with short anneals. DFT relaxed up to 4 of each count, and a lower one may exist.", "reaction": "Mo(solid) + 5 CH4(g) → Mo(Cp)* + 7.5 H2(g)", "how_to_read": "A further copy's energy is the mean for those added since the row before. Structures have z from the clean slab's highest atom, and leave out H. Distances between copies leave out H.", "clean_face_in_rev-vdW-DF2": {"sides_Å": [[12.86, 0.0], [-3.22, 9.64]], "repeats_of_its_smallest_cell": 6, "work_function_eV": 4.58, "highest_atoms_Å": "Si 4.80 4.79 -1.60; Si 8.02 1.57 -1.60; Si 11.23 4.79 -1.60; Si 1.59 1.57 -1.60; Si 1.59 8.00 -1.60; Si 8.01 8.00 -1.60; Mo 7.24 4.02 -1.16; Mo 10.45 0.81 -1.16; Mo 0.81 4.02 -1.16; Mo 4.02 0.81 -1.16; Mo 4.02 7.24 -1.16; Mo -2.41 7.24 -1.16; Si 6.43 6.37 -0.47; Si 9.65 3.15 -0.47; Si 0.00 6.37 -0.47; Si 3.22 3.15 -0.47; Si 3.21 9.58 -0.47; Si 9.64 9.58 -0.47; Si 5.81 2.31 0.00; Si 5.81 8.74 0.00; Si -0.62 2.31 0.00; Si -0.62 8.74 0.00; Si 2.60 5.52 0.00; Si 9.03 5.52 0.00"}, "layers": [{"copies": 1, "per_nm²": 0.8, "each_further_copy_eV": {"rev-vdW-DF2": 3.36, "r²SCAN+rVV10": 3.82, "optB88-vdW": 3.42, "RPBE": 4.55, "range": "1.19 eV, 31% of their mean size (0.46 eV without RPBE)", "signs": "agree"}, "in_rev-vdW-DF2": {"copies_by_their_bonds": {"Mo to 2 Mo and 5 Si": 1}, "bonds_to_the_slab_Å": {"Mo–Mo": "3.27 to 3.28", "Mo–Si": "2.53 to 2.60"}, "mean_bader_charge_e": 0.24, "work_function_eV": 3.98, "largest_move_of_a_slab_atom_Å": 0.26, "structure_Å": "Mo 1.53 7.94 0.84; C 2.15 6.92 2.84; C 0.73 7.08 2.85; C 0.44 8.48 2.83; C 1.69 9.19 2.79; C 2.74 8.22 2.81"}}, {"copies": 2, "per_nm²": 1.6, "each_further_copy_eV": {"rev-vdW-DF2": 3.4, "r²SCAN+rVV10": 3.85, "optB88-vdW": 3.43, "RPBE": 4.79, "range": "1.39 eV, 36% of their mean size (0.45 eV without RPBE)", "signs": "agree"}, "mean_of_all_copies_eV": {"rev-vdW-DF2": 3.38, "r²SCAN+rVV10": 3.84, "optB88-vdW": 3.42, "RPBE": 4.67}, "in_rev-vdW-DF2": {"copies_by_their_bonds": {"Mo to 2 Mo and 5 Si": 2}, "bonds_to_the_slab_Å": {"Mo–Mo": "3.24 to 3.32", "Mo–Si": "2.51 to 2.66"}, "to_the_nearest_other_copy_Å": "3.43", "mean_bader_charge_e": 0.19, "work_function_eV": 3.69, "largest_move_of_a_slab_atom_Å": 0.43, "structure_Å": "Mo 8.05 8.04 0.88; C 9.55 7.99 2.66; C 8.49 7.08 2.96; C 7.28 7.85 3.07; C 7.61 9.22 2.83; C 9.01 9.31 2.59; Mo 4.66 4.68 0.86; C 5.58 4.87 2.99; C 5.13 3.52 2.83; C 3.71 3.55 2.67; C 3.28 4.91 2.73; C 4.44 5.73 2.91"}}, {"copies": 3, "per_nm²": 2.4, "each_further_copy_eV": {"rev-vdW-DF2": 3.66, "r²SCAN+rVV10": 4.17, "optB88-vdW": 3.66, "RPBE": 5.34, "range": "1.68 eV, 40% of their mean size (0.51 eV without RPBE)", "signs": "agree"}, "mean_of_all_copies_eV": {"rev-vdW-DF2": 3.47, "r²SCAN+rVV10": 3.95, "optB88-vdW": 3.5, "RPBE": 4.9}, "in_rev-vdW-DF2": {"copies_by_their_bonds": {"Mo to 2 Mo and 5 Si": 3}, "bonds_to_the_slab_Å": {"Mo–Mo": "3.22 to 3.37", "Mo–Si": "2.50 to 2.67"}, "to_the_nearest_other_copy_Å": "3.19 to 3.38", "mean_bader_charge_e": 0.14, "work_function_eV": 3.71, "largest_move_of_a_slab_atom_Å": 0.34, "structure_Å": "Mo 4.82 4.85 0.86; C 4.69 6.34 2.66; C 6.03 5.88 2.59; C 6.02 4.47 2.82; C 4.67 4.07 3.06; C 3.84 5.23 2.96; Mo -1.66 11.01 0.87; C -0.37 10.73 2.76; C -1.10 9.51 2.55; C -2.49 9.81 2.69; C -2.61 11.18 3.02; C -1.31 11.76 3.07; Mo 11.16 4.83 0.84; C 12.07 5.89 2.73; C 12.23 4.48 2.86; C 10.93 3.88 2.94; C 9.97 4.92 2.84; C 10.67 6.16 2.70"}}, {"copies": 4, "per_nm²": 3.2, "each_further_copy_eV": {"rev-vdW-DF2": 3.66, "r²SCAN+rVV10": 4.16, "optB88-vdW": 3.65, "RPBE": 5.6, "range": "1.95 eV, 46% of their mean size (0.51 eV without RPBE)", "signs": "agree"}, "mean_of_all_copies_eV": {"rev-vdW-DF2": 3.52, "r²SCAN+rVV10": 4.0, "optB88-vdW": 3.54, "RPBE": 5.07}, "in_rev-vdW-DF2": {"copies_by_their_bonds": {"Mo to 2 Mo and 5 Si": 4}, "bonds_to_the_slab_Å": {"Mo–Mo": "3.19 to 3.33", "Mo–Si": "2.50 to 2.68"}, "to_the_nearest_other_copy_Å": "3.25", "mean_bader_charge_e": 0.12, "work_function_eV": 3.74, "largest_move_of_a_slab_atom_Å": 0.29, "structure_Å": "Mo 4.78 4.92 0.86; C 3.72 5.45 2.90; C 4.48 6.58 2.47; C 5.86 6.22 2.49; C 5.95 4.86 2.89; C 4.63 4.38 3.15; Mo -1.64 4.92 0.86; C -2.70 5.45 2.90; C -1.95 6.58 2.47; C -0.57 6.22 2.49; C -0.48 4.86 2.89; C -1.80 4.38 3.15; Mo 4.78 11.07 0.86; C 4.04 10.06 2.84; C 3.88 11.47 2.98; C 5.17 12.07 2.91; C 6.13 11.03 2.73; C 5.43 9.79 2.70; Mo -1.64 11.07 0.86; C -2.39 10.06 2.84; C -2.55 11.47 2.98; C -1.26 12.07 2.91; C -0.30 11.03 2.73; C -1.00 9.79 2.70"}}, {"copies": 5, "per_nm²": 4.0, "each_further_copy_eV": {"rev-vdW-DF2": 6.68, "r²SCAN+rVV10": 7.33, "optB88-vdW": 6.57, "RPBE": 8.79, "range": "2.22 eV, 30% of their mean size (0.76 eV without RPBE)", "signs": "agree"}, "mean_of_all_copies_eV": {"rev-vdW-DF2": 4.15, "r²SCAN+rVV10": 4.67, "optB88-vdW": 4.14, "RPBE": 5.82}, "in_rev-vdW-DF2": {"copies_by_their_bonds": {"Mo to 2 Mo and 5 Si": 5}, "bonds_to_the_slab_Å": {"Mo–Mo": "3.16 to 3.39", "Mo–Si": "2.47 to 2.70"}, "to_the_nearest_other_copy_Å": "2.97 to 3.15", "contacts_of_bonding_length_between_copies": {"H–Mo": 1}, "mean_bader_charge_e": 0.07, "work_function_eV": 4.02, "largest_move_of_a_slab_atom_Å": 0.34, "structure_Å": "Mo 1.70 1.66 0.82; C 1.20 1.66 3.11; C 1.57 2.99 2.73; C 2.93 2.96 2.32; C 3.38 1.62 2.39; C 2.31 0.81 2.90; Mo 11.06 4.70 0.88; C 11.42 3.64 2.97; C 10.03 3.60 2.67; C 9.56 4.93 2.62; C 10.67 5.81 2.86; C 11.81 5.00 3.09; Mo 1.69 7.94 0.91; C 1.17 7.53 3.21; C 1.70 8.85 3.18; C 3.03 8.80 2.70; C 3.35 7.44 2.46; C 2.20 6.64 2.79; Mo 7.84 8.15 0.88; C 8.08 7.65 3.23; C 8.89 8.77 2.88; C 8.01 9.82 2.46; C 6.67 9.34 2.56; C 6.72 8.00 3.02; Mo 4.81 4.72 0.77; C 6.00 4.77 2.79; C 6.43 3.39 2.81; C 5.82 2.77 3.91; C 5.02 3.72 4.58; C 5.13 4.95 3.92"}}, {"copies": 6, "per_nm²": 4.8, "each_further_copy_eV": {"rev-vdW-DF2": 7.44, "r²SCAN+rVV10": 7.95, "optB88-vdW": 7.44, "RPBE": 9.7, "range": "2.26 eV, 28% of their mean size (0.51 eV without RPBE)", "signs": "agree"}, "mean_of_all_copies_eV": {"rev-vdW-DF2": 4.7, "r²SCAN+rVV10": 5.21, "optB88-vdW": 4.69, "RPBE": 6.46}, "in_rev-vdW-DF2": {"copies_by_their_bonds": {"Mo to 2 Mo and 5 Si": 6}, "bonds_to_the_slab_Å": {"Mo–Mo": "3.16 to 3.35", "Mo–Si": "2.45 to 2.73"}, "to_the_nearest_other_copy_Å": "2.87 to 2.93", "contacts_of_bonding_length_between_copies": {"H–Mo": 1}, "mean_bader_charge_e": 0.06, "work_function_eV": 4.35, "largest_move_of_a_slab_atom_Å": 0.3, "structure_Å": "Mo 4.73 4.80 0.83; C 5.71 5.13 2.92; C 4.70 6.10 2.69; C 3.45 5.43 2.62; C 3.70 4.04 2.73; C 5.09 3.85 2.94; Mo 1.56 8.06 0.78; C 0.99 9.14 4.32; C 1.74 8.21 5.05; C 2.75 7.70 4.23; C 2.63 8.32 2.95; C 1.54 9.23 3.01; Mo 1.42 1.44 0.89; C 1.17 2.17 3.14; C 0.01 1.44 2.79; C 0.39 0.10 2.54; C 1.80 0.01 2.69; C 2.28 1.30 3.05; Mo 8.08 1.57 0.82; C 8.33 0.51 2.88; C 7.35 1.51 3.07; C 7.96 2.77 2.81; C 9.32 2.54 2.49; C 9.55 1.14 2.51; Mo 8.01 8.00 0.87; C 9.11 7.28 4.56; C 8.57 8.44 5.14; C 7.48 8.87 4.37; C 7.33 7.97 3.27; C 8.34 6.97 3.41; Mo -1.49 4.97 0.82; C -0.26 6.34 2.26; C -1.65 6.47 2.56; C -2.10 5.22 3.08; C -1.01 4.33 3.07; C 0.12 4.99 2.53"}}], "denser_layers": "The search stopped once further copies bound over 3.5 eV more weakly than a lone one on PET-MAD. Beyond 5 in the cell further copies bind over 3.5 eV more weakly than a lone one in rev-vdW-DF2, so those rows are forced packings. A real layer may saturate well before that.", "whether_the_methods_agree_on_further_copies": {"margin_eV": 0.05, "on_each_member's_sign": {"agree": 6, "disagree": 0}, "on_each_pair's_order": {"agree": 13, "disagree": 0, "too_close_to_tell": 2}}, "run_times": ["a search for a fragment's layers with the learned potential PET-MAD (150 atoms): 2,842 s on 16 vCPUs (AMD EPYC).", "anneals by molecular dynamics, and relaxations with a learned potential, and not DFT, 6 runs (95 to 150 atoms): 91 to 126 s each on one shared H100.", "relaxations with a learned potential, and not DFT, 6 runs (95 to 150 atoms): 2 to 3 s each on one shared H100.", "rev-vdW-DF2 relaxation of a slab in our DFT code, 21 runs (84 to 150 atoms): 23 to 1,062 s each on 16 vCPUs (AMD EPYC, Intel Xeon).", "rev-vdW-DF2 single point on a slab in our DFT code, with a search for lower electronic states, 8 runs (84 to 150 atoms): 18 to 577 s each on 16 vCPUs (AMD EPYC, Intel Xeon).", "r²SCAN+rVV10 single point on a slab in our DFT code, with a search for lower electronic states, 7 runs (84 to 150 atoms): 98 to 526 s each on 16 vCPUs (AMD EPYC, Intel Xeon).", "optB88-vdW single point on a slab in our DFT code, with a search for lower electronic states, 7 runs (84 to 150 atoms): 34 to 67 s each on 16 vCPUs (AMD EPYC, Intel Xeon).", "RPBE single point on a slab in our DFT code, with a search for lower electronic states, 7 runs (84 to 150 atoms): 23 to 145 s each on 16 vCPUs (AMD EPYC, Intel Xeon)."]}